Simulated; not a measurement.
{"formula": "Sr2IO5", "space_group": "C2", "property": "refractive index and optical absorption", "method": {"name": "r²SCAN by independent particles, moved to HSE06's gap, without excitons, local fields, phonons or spin–orbit coupling", "program": "dft", "known_error": "We have no test on magnets, and in our tests on 54 other crystals with direct gaps over 1.2 eV, it missed the refractive index measured below the gap by 3% on average."}, "notes": ["In a magnet one shift for all transitions is crude, and those within an ion's own shell, which colour many such crystals, are missing. If p, d or f levels of I form a band edge, spin–orbit coupling mixes them, which can brighten a weak or forbidden transition, though not one that parity forbids.", "The onsets share the error of HSE06's gap. We have no test on such magnets, and in our tests on 44 magnetic insulators of 3d metals HSE06 missed the measured gap by 0.7 eV on average.", "The remaining notes are on the crystal's structure and ground state.", "r²SCAN can choose the wrong magnetic order, or give one to a crystal that really has none."], "caution": "The crystal's structure or ground state is in some doubt; see the notes after the results.", "values": {"refractive_index_at_long_wavelengths": 1.86, "electronic_permittivity": 3.47, "refractive_index_at_589_nm": 1.24, "refractive_index_at_589_nm_by_polarisation": {"along c": 0.19, "along b": 1.71, "perpendicular to the bc plane": 1.83}, "birefringence_at_long_wavelengths": 0.302, "birefringence_at_589_nm": 1.64, "abbe_number": null, "onset_of_direct_absorption_at_1_per_μm_eV": 1.93, "onset_above_band_gap_eV": 0.21, "onset_of_direct_absorption_at_10_per_μm_eV": 1.95, "direct_absorption_at_589_nm_per_μm": 17, "efficiency_of_an_ideal_solar_cell_0.5_μm_thick_by_direct_absorption_percent": 6.8}, "structure": {"cell": {"a": 10.75, "b": 4.836, "c": 6.8, "beta": 123.85}, "sites": [["Sr", "4c", 0.2111, 0, 0.7444], ["I", "2a", 0, 0.0169, 0], ["O", "2a", 0, 0.3963, 0], ["O", "4c", 0.0435, 0.9923, 0.3158], ["O", "4c", 0.2138, 0.0004, 0.1258]], "relaxed_in": "r²SCAN", "starting_structure": "a calculated one from the Alexandria database"}, "ground_state": {"method": "r²SCAN", "program": "dft", "energy_above_hull_meV_per_atom": 183, "magnetic_order": "antiferromagnetic"}, "notes_on_the_results": {"notes": ["Every transition is moved up by 0.84 eV, which makes the least direct gap 1.93 eV, as in HSE06. The band gap in HSE06 is 1.72 eV, and without phonons nothing is absorbed between the two.", "The transition across r²SCAN's least direct gap is weak: its Kane energy 2|p|²/m is 0.27 eV, as a mean over polarisations. No transition at that point up to 3.0 eV higher has a mean Kane energy of 1 eV. But absorption is strong just above that gap, so the transition across the least direct gap doesn't describe the edge.", "The polarisations' onsets lie close together: their spread, from where one reaches 1 per μm to where all do, is 0.06 eV.", "Up to 9 eV, the mean ε₂, smoothed by 0.1 eV, has peaks of 3.0 at 2.0 eV, 1.1 at 4.0 eV, 1.1 at 5.1 eV and 5.4 at 8.2 eV.", "Light of 589 nm lies above the direct gap, so the index there is the real part of a complex one, which we haven't tested and which can change fast with the wavelength. The mean index doesn't rise from 656 nm to 486, where it is 2.37 and 1.75, so it has no Abbe number.", "The mean indices, the absorption, its onsets and the efficiency are from n and k averaged over the three principal polarisations, whose permittivities are the eigenvalues of the complex tensor. The electronic permittivity is the mean of those eigenvalues in the static limit, and so needn't be the mean index squared. At 589 nm the three polarisations have indices of 0.19, 1.71 and 1.83, and coefficients 4πk/λ of 52, 0.19 and 0.10 per μm. Where the polarisations differ much, a real film or powder can be far from their mean, depending on its grains' size and orientation. For the first polarisation, ε₁ is negative, and a flat face would reflect 90% of the light, so the coefficient says how fast light dies away inside the crystal, and not how much of a beam is absorbed. Strong transitions at lower photon energies push at least one polarisation's ε₁ near or below zero there. Local fields and those transitions' lifetimes would move and weaken that resonance, so the values at this wavelength are only rough.", "Sunlight (AM1.5G) offers 21.8 mA/cm² above the band gap of 1.72 eV, of which a film 500 nm thick on a mirror, with no reflection at its front, absorbs 5.3 by direct transitions. With only the radiative loss of a perfect absorber with that gap, a film's efficiency would be 6.8%.", "At photon energies where a polarisation has a negative ε₁ and an ε₂ under 0.05, it reflects light and hardly absorbs it, so its k counts as zero in the absorption, the onsets and the efficiency. That holds for a uniform film, and for these smeared lines, which have no far tails. Lines with tails could absorb much of that light, and so could a film of very fine grains, unless all three ε₁ are negative. Counting that k would raise the efficiency from 6.8 to 8.6%. Part of the solar current comes from photon energies at which a polarisation has a negative ε₁, and a flat face would reflect over 90% of its light. Leaving those k out would lower the efficiency from 6.8 to 6.1%.", "The remaining notes are on the crystal's structure and ground state.", "Where a spin is spread over several atoms, as here, the gap in r²SCAN was typically about half of HSE06's in our tests."]}, "run_times": {"this_property": ["HSE06 single point with band energies (16 atoms, 30 k-points, bands at 5 k-points, spin-polarised): 97 s on 16 vCPUs (Intel Xeon Platinum 8259CL).", "r²SCAN single point with independent-particle optics (16 atoms, 144 k-points, 145 bands, k·p interpolation between the k-points, spin-polarised): 97 s on 16 vCPUs (Intel Xeon).", "r²SCAN single point with independent-particle optics (16 atoms, 144 k-points, 1 k-point for the optics, 43 empty bands, spin-polarised): 45 s on 16 vCPUs (Intel Xeon).", "Together these used 64 vCPU-minutes."]}}